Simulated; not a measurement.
{"formula": "Ag2HgGeS4", "space_group": "Pc", "property": "Seebeck coefficient against doping and temperature", "of": {"carriers": "electrons"}, "method": {"name": "Boltzmann equation at a constant relaxation time, on HSE06's bands with spin–orbit coupling, as our own script fitted them to its levels and r²SCAN's", "program": "The DFT code and BoltzTraP2 26.3.1", "known_error": "In our tests on 16 doped crystals with gaps under 1 eV in r²SCAN, it missed 66 measured coefficients by 20 μV/K in the median, and nine in ten by under 70. Our checks add no k-points between the lines that a note describes, so a value can occasionally be off by several times what they show, above all where many bands cross near an edge, as in a supercell."}, "notes": ["Each mass is that of one parabolic band with as many electrons and the same conductivity or Seebeck coefficient.", "The values without an axis are for grains of all orientations side by side. In so low a symmetry the axes are the conductivity's principal ones, which are found anew at each doping and temperature.", "While one sign of carrier conducts, the coefficient depends on how the relaxation time changes with energy, and not on its length. The second set of values has scattering in proportion to the density of states, which in doped crystals missed measurements by more, nearly always falling short, and sometimes had the wrong sign.", "The highest power factor is sought among the dopings of 10¹⁷ to 10²¹ per cm³ that give the coefficient the carriers' own sign, and leave the Fermi level within 0.5 eV of the gap.", "Doping only moves the Fermi level in the static crystal's bands, which is crude at 10²¹ per cm³. Phonon drag and polarons are left out, and whether the crystal can be so doped or so heated isn't calculated.", "The remaining notes are on the crystal's structure and ground state.", "r²SCAN puts Cu's and Ag's filled d levels too high, so such a compound's gap is typically 0.6 to 1.1 eV too narrow, and can close."], "caution": "Some of these results are doubtful; see the notes after them.", "structure": {"cell": {"a": 6.661, "b": 6.928, "c": 10.405, "beta": 129.46}, "sites": [["Ag", "2a", 0, 0.1512, 0], ["Ag", "2a", 0.2283, 0.317, 0.7537], ["Hg", "2a", 0.7211, 0.3116, 0.2383], ["Ge", "2a", 0.491, 0.1822, 0.4975], ["S", "2a", 0.1596, 0.1835, 0.5001], ["S", "2a", 0.3676, 0.3322, 0.267], ["S", "2a", 0.6081, 0.1179, 0.9922], ["S", "2a", 0.8278, 0.3295, 0.7285]], "relaxed_in": "r²SCAN", "starting_structure": "a calculated one from the Materials Project"}, "values": {"net_doping_per_cm3": [1e+18, 1e+19, 1e+20, 1e+21], "seebeck_coefficient_microvolt_per_K": {"300 K": [-268, -103, -28, null], "600 K": [-358, -174, -56, null], "900 K": [-415, -225, -82, null]}, "seebeck_coefficient_with_scattering_by_density_of_states_microvolt_per_K": {"300 K": [-221, -66, -8, null], "600 K": [-304, -124, -18, null], "900 K": [-355, -166, -31, null]}, "seebeck_coefficient_by_axis_microvolt_per_K": {"best conducting": {"300 K": [-268, -103, -28, null], "600 K": [-359, -175, -56, null], "900 K": [-416, -226, -83, null]}, "second": {"300 K": [-267, -102, -28, null], "600 K": [-358, -174, -55, null], "900 K": [-414, -224, -82, null]}, "third": {"300 K": [-268, -103, -28, null], "600 K": [-358, -174, -55, null], "900 K": [-414, -224, -81, null]}}, "conductivity_over_relaxation_time_1e18_per_ohm_m_s": {"300 K": [0.16, 1.5, 11, null], "600 K": [0.15, 1.4, 11, null], "900 K": [0.13, 1.3, 10, null]}, "conductivity_over_relaxation_time_by_axis_1e18_per_ohm_m_s": {"best conducting": {"300 K": [0.17, 1.6, 12, null], "600 K": [0.16, 1.5, 12, null], "900 K": [0.15, 1.4, 11, null]}, "second": {"300 K": [0.15, 1.4, 10, null], "600 K": [0.14, 1.4, 10, null], "900 K": [0.13, 1.3, 9.9, null]}, "third": {"300 K": [0.15, 1.4, 10, null], "600 K": [0.14, 1.3, 10, null], "900 K": [0.13, 1.2, 9.7, null]}}, "undoped_seebeck_coefficient_microvolt_per_K": {"900 K": -689}, "undoped_seebeck_coefficient_with_scattering_by_density_of_states_microvolt_per_K": {"900 K": -850}, "undoped_seebeck_coefficient_by_axis_microvolt_per_K": {"best conducting": {"900 K": -702}, "second": {"900 K": -673}, "third": {"900 K": -690}}, "undoped_conductivity_over_relaxation_time_1e18_per_ohm_m_s": {"900 K": 0.00044}, "undoped_conductivity_over_relaxation_time_by_axis_1e18_per_ohm_m_s": {"best conducting": {"900 K": 0.00047}, "second": {"900 K": 0.00043}, "third": {"900 K": 0.00042}}, "undoped_carriers_of_each_sign_per_cm3": {"900 K": 2900000000000000.0}, "fermi_level_above_the_conduction_band_bottom_eV": {"300 K": [-0.01, 0.09, 0.38, null], "600 K": [-0.08, 0.06, 0.36, null], "900 K": [-0.18, 0.02, 0.35, null]}, "conductivity_mass_in_electron_masses": {"300 K": [0.18, 0.19, 0.26, null], "600 K": [0.19, 0.2, 0.26, null], "900 K": [0.21, 0.22, 0.27, null]}, "seebeck_mass_in_electron_masses": {"300 K": [0.17, 0.17, 0.2, null], "600 K": [0.17, 0.18, 0.2, null], "900 K": [0.18, 0.18, 0.21, null]}, "highest_power_factor_over_relaxation_time_1e10_W_per_m_K2_s": {"300 K": 1.6, "600 K": 4.4, "900 K": 7.8}, "doping_at_that_power_factor_per_cm3": {"300 K": 6e+18, "600 K": 2e+19, "900 K": 3e+19}, "seebeck_coefficient_at_that_power_factor_microvolt_per_K": {"300 K": -138, "600 K": -135, "900 K": -138}, "gap_of_these_bands_eV": 1.54}, "ground_state": {"method": "r²SCAN", "program": "dft", "energy_above_hull_meV_per_atom": 0, "magnetic_order": "none"}, "notes_on_the_results": {"notes": ["The bands are r²SCAN's, corrected by a fit to HSE06's own levels at 36 k-points. Near the edges the fit misses a point that is left out of it by about 4 meV, on average.", "The bands have a gap of 1.54 eV, against a gap of 0.85 eV in r²SCAN with spin–orbit coupling.", "Within 0.3 eV of their bottom, the conduction bands have minima at Γ (one valley).", "The sums count the calculated bands' states within 1.2 eV of the band edges, with BoltzTraP2's limit on the Fermi function's argument (fd._FD_XMAX) set to 60. For the second set, our script finds the mean squared velocity at each energy in bins of 0.005 meV, on up to eight randomly shifted k-meshes.", "BoltzTraP2 interpolated the bands from 394 k-points that symmetry leaves distinct, and misses further points near the edges by about 2 meV. The crystal's lattice planes lie up to 8.0 Å apart, so each k-point near a band edge was put on a line of 16 across the zone, at right angles to those planes. As a check, the sums were repeated with lines of half as many, and with a Fourier series that is smoother from one line to the next, each time with other random shifts. That changes the given tables of Seebeck coefficients and conductivities by 3% or less, with a coefficient's size taken as at least 86 μV/K and at most 500.", "The undoped values hang on the gap, and the coefficient above all on the assumption that electrons and holes have the same relaxation time. At 900 K they hold only for a perfect crystal, since a real one's defects can outnumber so few carriers. At 300 and 600 K so few carriers cross the gap that they aren't given.", "A null Seebeck coefficient at one doping is where the Fermi level would lie over 0.5 eV beyond the gap, which wasn't calculated."]}, "run_times": {"this_property": ["r²SCAN+SOC single point with band energies, 11 runs (16 atoms, 54 k-points): from 38 s (bands at 5 k-points) to 4.4 min (bands at 70 k-points) on 16 vCPUs, summing to 17 min.", "Gaussian-process model of a hybrid's correction to the bands, 3 runs: 2 s each on 4 vCPUs (AMD EPYC), summing to 6 s.", "HSE06+SOC single point with band energies, 4 runs (16 atoms, 12 k-points, light settings): from 2.1 min (bands at 6 k-points) to 3.6 min (bands at 9 k-points) on 32 vCPUs (AMD EPYC), summing to 12 min.", "BoltzTraP2, band interpolation and Boltzmann transport, 3 runs (16 atoms, 18 bands): from 13 s (394 irreducible k-points) to 16 s (282 irreducible k-points) on 4 vCPUs (AMD EPYC), summing to 43 s.", "BoltzTraP2, band interpolation and search for valleys (16 atoms, 18 bands, 119 irreducible k-points): 5 s on 4 vCPUs (AMD EPYC).", "Together these used 11 vCPU-hours."]}}